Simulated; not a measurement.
{"fragment": "CICO", "formula": "C2OI", "face": "Ru(0001)", "about": "Part of a network of reactions for the thermal atomic layer deposition of Ru on itself. The slab was cut from the crystal at rev-vdW-DF2's lattice (a = 2.711, c = 4.276 Å), and is 6.4 Å thick, with its lowest 50% of atoms held. In rev-vdW-DF2's tests of this slab with Cl, CO and an adatom, a finer k-mesh than the energies' moved an energy of adsorption by up to 0.01 eV (0.5%), a wider cell (where the site was the same) by 0.01 eV (0.6%), and more held layers by 0.07 eV (3.3%), where the percentages are of those energies' mean size.", "method": "Plane-wave PAW DFT. rev-vdW-DF2 made the structures and vibrations, from starts that learned potentials proposed, and r²SCAN+rVV10, optB88-vdW and RPBE are single points on those structures. optB88-vdW is close kin to rev-vdW-DF2, so their agreement shows little, and RPBE has no dispersion, so it binds large fragments too weakly. A star marks what is adsorbed. Each fragment is alone in its cell on a clean face, where a film that grows is crowded and rough. Energies are electronic, with no zero-point energy unless they say so. The slab is Ru64, with its lowest 32 atoms held, in a cell of 1.02 nm² by 25 Å, with a dipole correction. Its k-mesh is 2×2 shifted for structures and 3×3 shifted for energies, which are extrapolated from a Gaussian smearing of 0.2 eV. Each energy had a search for lower electronic states. rev-vdW-DF2's also tested for a magnet, and the other methods have spin only where it found one. Free molecules and solids were relaxed in rev-vdW-DF2 too, in cells and meshes of their own, and each method has one cutoff for them and the slab. Atoms count as bonded within 1.22 times the sum of their covalent radii plus 0.1 Å, and hollows of different stacking aren't told apart. Wavenumbers are with the slab held still, so by the reduced mass the stretch of a bond to one of its atoms is too low, by up to about half where that atom is much the lighter.", "search": "The learned potential PET-MAD relaxed 112 starts, which were made by docking it at random sites. It then tried 64 changes to the lowest. Another learned potential relaxed 144 more starts. DFT relaxed 3 of the proposed structures.", "known_errors": ["Against 9 binding energies of H, O and small molecules on Ru, Rh and Ir, derived from measurements, the mean absolute error was 0.33 eV (29% of the mean size) in rev-vdW-DF2, 0.49 (43%) in r²SCAN+rVV10, 0.33 (29%) in optB88-vdW and 0.29 (25%) in RPBE. In rev-vdW-DF2, all of them were too strong. RPBE's error is mostly that of NH₃ and two alkanes, which it binds too weakly or not at all. In rev-vdW-DF2, 7 differences between them of over 0.2 eV (0.61 on average) were 25% off, and 100% had the right sign. So rev-vdW-DF2 missed our pass mark (0.2 eV and 25%, with differences under 50% off and 85% right in sign). Trends between faces are barely tested. No measured case had a halogen, a precursor or a large ligand, or was on Mo or a compound.", "A random 75 early fragments were searched again, about three times as hard and from another seed. In rev-vdW-DF2 that found a state over 0.1 eV lower (3% of a mean formation energy) in 6 of them, by at most 0.8 eV. The larger ones among them had had about 50 to 65 starts on PET-MAD, where later ones have 112."], "first_starts_that_became_something_else_on_PET-MAD": {"CCO* + I*": 97}, "formation_energy_eV": {"reaction": "H2O(g) + 2 CH4(g) + HI(g) → CICO* + 5.5 H2(g)", "rev-vdW-DF2": 5.38, "r²SCAN+rVV10": 5.81, "optB88-vdW": 5.21, "RPBE": 6.18, "range": "0.97 eV, 17% of their mean size (0.60 eV without RPBE)", "signs": "agree"}, "in_rev-vdW-DF2": {"bonded": "O to 3 Ru", "bonds_to_the_slab_Å": {"O1–Ru(s)": [2.26, 2.28, 2.28]}, "own_bonds_Å": {"O1–C2": 1.28, "C2–C3": 1.22, "C3–I4": 1.98}, "bader_charge_e": -0.52, "bader_charges_e": {"O1": -1.16, "C2": 0.33, "C3": -0.05, "I4": 0.36}, "work_function_eV": {"clean": 5.3, "with_it": 5.02}, "d_band_centre_of_the_bonded_atoms_when_clean_eV": -1.46, "largest_move_of_a_slab_atom_Å": 0.04, "wavenumbers_cm-1": "8 10 94 99 102 191 192 406 407 455 1191 2175", "poses_and_their_eV_above_it_on_the_structures_mesh": [["O to 3 Ru", 0.0], ["O to 3 Ru", 0.04]], "structure_Å": "O1 0.00 0.00 1.66; C2 -0.02 0.00 2.94; C3 -0.04 -0.01 4.16; I4 -0.08 -0.02 6.14; Ru(s) 1.37 0.78 0.00; Ru(s) -1.34 0.78 0.01; Ru(s) 0.01 -1.56 0.00"}, "doubts": ["Some of these results are doubtful; see the notes after them."], "notes_on_the_results": {"doubts": ["In DFT 1 of its 3 starts didn't stay whole, and the lowest of those became CCO* + I*, so this minimum may be a high and short-lived one, whose energy is no guide to how strongly the face binds it."]}, "run_times": ["a search for a fragment's poses with the learned potential PET-MAD (68 atoms): 591 s on 16 vCPUs (Intel Xeon).", "relaxations with a learned potential, and not DFT (68 atoms): 20 s on one shared H100.", "rev-vdW-DF2 relaxation of a slab, 4 runs (64 to 68 atoms): 29 to 179 s each on 16 vCPUs (AMD EPYC, Intel Xeon).", "rev-vdW-DF2 single point on a slab, with a search for lower electronic states, 3 runs (64 to 68 atoms): 18 to 346 s each on 16 vCPUs (AMD EPYC).", "r²SCAN+rVV10 single point on a slab, with a search for lower electronic states, 2 runs (64 to 68 atoms): 115 to 246 s each on 16 vCPUs (AMD EPYC, Intel Xeon).", "optB88-vdW single point on a slab, with a search for lower electronic states, 2 runs (64 to 68 atoms): 35 to 206 s each on 16 vCPUs (AMD EPYC, Intel Xeon).", "RPBE single point on a slab, with a search for lower electronic states, 2 runs (64 to 68 atoms): 31 to 64 s each on 16 vCPUs (AMD EPYC).", "rev-vdW-DF2 force constants of an adsorbate by finite differences in the DFT code (68 atoms): 1,317 s on 16 vCPUs (Intel Xeon)."]}